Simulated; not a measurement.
{"formula": "NpPuO4", "space_group": "R-3m", "property": "magnetic ordering temperature, exchange couplings and magnons", "method": {"name": "r²SCAN+U (U = 1 eV on Np and 1 eV on Pu) fit to collinear orders' energies, with a classical Monte Carlo", "program": "The DFT code and UppASD 6.0.2", "known_error": "Our tests had too few crystals with such spins to give its error."}, "notes": ["Because of the f moments of Np and Pu, none of the figures below is given as a value.", "The couplings are from the energies of collinear orders, with the relaxed crystal held. 25 runs were made, in cells of up to 24 atoms. The k-meshes have 36 to 108 points.", "The Curie–Weiss temperature is much rougher than an ordering temperature, and can have the wrong sign where couplings compete.", "With a U the couplings and magnons may still be too strong. Classical spins order too low, which can hide that in the temperature.", "The remaining notes are on the crystal's structure and ground state.", "The ground state's moments on neptunium and plutonium are the spins alone, without the orbital moments that spin–orbit coupling brings. The real moments on neptunium and plutonium, and their order, may be quite different, or they may vanish.", "r²SCAN+U can choose the wrong magnetic order, or give one to a crystal that really has none."], "values": {"curie_temperature_K": null}, "structure": {"cell": {"a": 3.814, "c": 18.981}, "sites": [["Np", "3a", 0, 0, 0], ["Pu", "3b", 0, 0, 0.5], ["O", "6c", 0, 0, 0.1261], ["O", "6c", 0, 0, 0.3747]], "relaxed_in": "r²SCAN+U (U = 1 eV on Np and 1 eV on Pu)", "starting_structure": "a calculated one from the Alexandria database"}, "ground_state": {"method": "r²SCAN+U", "program": "dft", "energy_above_hull_meV_per_atom": 0, "magnetic_order": "ferromagnetic"}, "notes_on_the_results": {"notes": ["They are fitted to E = −Σ J e·e over pairs of unit vectors, so a positive J favours parallel spins. There are 13 couplings, out to 7.7 Å, which take in those of longer bonds. Of the couplings, 1 is too small to tell from none, and taken as none. The fit misses the energies by 0.01 meV per spin, where those energies span 17 meV per spin. The spins are Np 3.0 and Pu 4.0 μB, by the orders' net moments. Spin–orbit coupling is left out, and the functional describes the f moments of Np and Pu badly, so what follows may be far from the truth.", "The chief couplings in meV, each with the first atom's number of such neighbours: Np–Np +2.90 (6 at 3.81 Å), −0.04 (6 at 6.70 Å), +0.04 (6 at 7.63 Å), +0.12 (6 at 7.71 Å); Pu–Pu +2.01 (6 at 3.81 Å), +0.03 (6 at 6.61 Å), −0.07 (6 at 6.70 Å), +0.05 (6 at 7.63 Å), +0.03 (6 at 7.71 Å); Np–Pu +1.66 (6 at 3.85 Å), +0.02 (6 at 5.42 Å), +0.03 (12 at 6.63 Å).", "All of one atom's couplings add up to: Np +28.5, Pu +22.8 meV.", "In the model this order is stable against every small turn, so no spiral, canting or other order lies lower.", "In a classical Monte Carlo (UppASD) it orders at 80 K, against 101 K in mean field. The Curie–Weiss temperature is +95 K for these classical spins.", "Magnons, by UppASD's linear spin-wave theory without anisotropy: their band is 25 meV wide, and the stiffness D of ħω = Dq² is 39 meV Å², the geometric mean of three principal values that run from 31 to 43. That is an exchange stiffness A of 1.4 pJ/m.", "With the same couplings, quantum spins that all had one S would have mean-field and Curie–Weiss temperatures (S + 1)/S times as large as these classical ones. But the model's moments differ in size, and if the real spins do too, no such factor holds."]}, "run_times": {"this_property": ["r²SCAN+U single point, 12 runs (spin-polarised): from 17 s (6 atoms, 108 k-points) to 1.9 min (12 atoms, 100 k-points) on 4 vCPUs (Intel Xeon), summing to 13 min.", "r²SCAN+U single point, 13 runs (24 atoms, 36 k-points, spin-polarised): 29 to 86 s each on 16 vCPUs (Intel Xeon), summing to 13 min.", "UppASD, classical Heisenberg Monte Carlo temperature scan with the model's ground state and spin waves (2 spins and 51 couplings per cell, supercells of some thousands of spins): 21 s on 16 vCPUs (AMD EPYC).", "Together these used 4.4 vCPU-hours."]}}